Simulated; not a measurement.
{"material": "ScRh on H-terminated diamond(110)", "family": "contacts to diamond", "design": {"semiconductor": "diamond", "face": "(110)", "contact": "ScRh", "termination": "H"}, "name": "ScRh on H-terminated diamond(110)", "semiconductor": "diamond", "semiconductor_face": "(110)", "contact": "ScRh", "contact_structure": "relaxed from COD 2310892", "contact_space_group": "Pm-3m", "spin": "none, so any magnetic order is left out", "terminating_element": "H", "segregated_element": null, "method": "Periodic cells of alternating semiconductor and contact, each with two interfaces and its own orientation of the contact, which takes the strain. The learned potential PET-MAD chose each cell's endings and arrangement. Our DFT code then relaxed all but the semiconductor's middle in r²SCAN (PAW, 480 eV). A barrier joins r²SCAN's Fermi level to the bulk's HSE06 band edges through the electrostatic potential in that middle, with spin–orbit coupling in the valence edge. It and the interface energy are means of the cell's two interfaces. The interface energy is against the bulk semiconductor and the strained contact, whose strain energy is the learned potential's, at the chemical potentials given, which are in the middle of any range that is left free, and against the pure element for any added atoms. That with no reservoir has each cell at the potentials that favour it least, of those that the two crystals allow. A relaxation has settled once its forces are under 0.12 eV/Å and the next step promises under 0.03 eV, or once they are under 0.35 eV/Å and two steps have gained under 0.03 eV.", "check_against_measurements": {"summary": "This method failed its comparison with measurements on such contacts. Against published hole barriers of 38 contacts on bare or terminated diamond, it was 0.62 eV off (root mean square), and 0.31 eV too high on average. The difference between two contacts or terminations was 0.66 eV off, which ties with the 0.67 eV of predicting none. Compounds and interface energies are unchecked. That comparison came before terminated faces were made to keep their order, and a rerun of most of those cases was no better. The calculated gap is 5.30 eV, against a measured 5.47 (as quoted by Baumann and Nemanich, Journal of Applied Physics 83, 2072, 1998). So these values are this method's, and aren't known to be a real contact's.", "properties": {}}, "notes": ["every interface is clean and at 0 K; the search lets the outer 3 to 4 Å of each crystal mix, which for a reactive metal can take up most or all of the contact, as that may be only 11 Å thick", "the search is short and can miss the lowest arrangement, and the barriers have no image lowering or band bending", "the k-mesh is shifted to leave out the zone's centre, so states at a band's very edge aren't sampled; a negative barrier means that the Fermi level lies in the band, and its size is rough", "VASP supplied the band edges' small steps from the k-mesh to the true extrema, and the spin–orbit shift", "each face has one terminating atom for each of its outer atoms, and the search favoured arrangements that keep that layer on it under the contact"], "caution": "Some of these results are doubtful; see the notes after them.", "electron_barrier_eV": 4.66, "hole_barrier_eV": 0.64, "hse06_band_gap_eV": 5.3, "interface_energy_J_per_m2": 0.97, "interface_energy_with_no_reservoir_J_per_m2": 1.06, "values_are": "means over the cells", "cells_without_a_result": 0, "barrier_standard_error_eV": 0.21, "barrier_standard_error_is": "from these cells' scatter", "chemical_potentials_against_the_elements_eV": {"C": 0.0, "Sc": -1.09, "Rh": -1.09}, "cells": [{"contact_face": "(110)", "contact_strains_percent": [-3.9, -3.9], "area_angstrom2": 26.9, "formula": "C90H12Rh12Sc12", "electron_barrier_eV": 4.87, "hole_barrier_eV": 0.43, "interface_energy_J_per_m2": 0.87, "k_mesh": [6, 4, 1], "largest_force_eV_per_angstrom": 0.26, "relaxation_settled": true, "thickest_mixed_layer_angstrom": 0.0, "contact_atoms": 24, "contact_atoms_over_3.6_angstrom_from_the_semiconductors": 24, "structure_from_the_learned_potential": {"lattice_angstrom": [[2.518, 3.561, 0.0], [-5.035, 3.561, 0.0], [2.425, -1.234, 36.637]], "species": ["Sc", "Sc", "Rh", "Rh", "Rh", "Rh", "Sc", "Sc", "H", "H", "H", "H", "H", "H", "C", "C", "C", "C", "C", "C", "C", "C", "C", "C", "C", "C", "C", "C", "C", "C", "C", "C", "C", "C", "C", "C", "C", "C", "C", "C", "C", "C", "C", "C", "C", "C", "C", "C", "C", "C", "C", "C", "C", "C", "C", "C", "C", "C", "C", "C", "C", "C", "C", "C", "C", "C", "C", "C", "C", "C", "C", "C", "C", "C", "C", "C", "C", "C", "C", "C", "C", "C", "C", "C", "C", "C", "C", "C", "C", "C", "C", "C", "C", "C", "C", "C", "C", "C", "C", "C", "C", "C", "C", "C", "H", "H", "H", "H", "H", "H", "Sc", "Sc", "Rh", "Rh", "Rh", "Rh", "Sc", "Sc", "Sc", "Sc", "Rh", "Rh", "Sc", "Sc", "Rh", "Rh"], "cartesian_positions_angstrom": [[0.038, 1.944, -15.434], [-2.481, 3.725, -15.43], [0.037, 4.616, -15.388], [-2.481, 6.396, -15.388], [-1.226, 2.836, -13.26], [-3.742, 4.61, -13.254], [1.297, 3.724, -12.995], [-1.22, 5.505, -12.983], [-3.775, 4.786, -10.341], [-0.015, 3.234, -10.335], [-2.521, 3.245, -10.325], [-1.271, 4.748, -10.318], [-1.254, 1.222, -10.325], [-2.509, 6.813, -10.324], [1.255, 1.802, -9.406], [-0.002, 2.65, -9.406], [-2.525, 2.652, -9.401], [-1.267, 5.361, -9.4], [-2.523, 6.214, -9.401], [-1.264, 1.808, -9.398], [-5.039, 3.568, -8.173], [-1.266, 4.446, -8.171], [-3.779, 4.448, -8.177], [-2.524, 3.567, -8.174], [-0.006, 3.563, -8.178], [1.253, 4.452, -8.173], [-2.524, 6.235, -6.914], [-1.267, 5.338, -6.911], [-0.008, 2.671, -6.916], [-3.782, 5.34, -6.919], [-1.268, 1.784, -6.915], [-2.528, 2.673, -6.919], [-0.004, 3.567, -5.66], [2.513, 3.565, -5.655], [-1.265, 4.449, -5.655], [-3.78, 4.452, -5.658], [-2.523, 3.561, -5.657], [1.255, 4.451, -5.66], [-1.261, 5.343, -4.398], [-0.001, 2.669, -4.403], [-2.519, 6.23, -4.4], [-1.265, 1.784, -4.402], [1.259, 1.783, -4.401], [-2.523, 2.672, -4.4], [-2.518, 3.561, -3.147], [-1.259, 4.451, -3.147], [-2.518, 7.121, -3.147], [-3.777, 4.451, -3.147], [0.0, 3.561, -3.147], [-1.259, 0.89, -3.147], [-1.259, 5.341, -1.888], [-2.518, 2.67, -1.888], [-3.777, 5.341, -1.888], [-2.518, 6.231, -1.888], [-1.259, 1.78, -1.888], [0.0, 2.67, -1.888], [-2.518, 3.561, -0.629], [-1.259, 4.451, -0.629], [-2.518, 7.121, -0.629], [-3.777, 4.451, -0.629], [0.0, 3.561, -0.629], [1.259, 4.451, -0.629], [-1.259, 5.341, 0.629], [-2.518, 2.67, 0.629], [-3.777, 5.341, 0.629], [-2.518, 6.231, 0.629], [-1.259, 1.78, 0.629], [0.0, 2.67, 0.629], [-2.518, 3.561, 1.888], [-1.259, 4.451, 1.888], [-2.518, 7.121, 1.888], [-3.777, 4.451, 1.888], [0.0, 3.561, 1.888], [1.259, 4.451, 1.888], [-1.259, 5.341, 3.147], [-2.518, 2.67, 3.147], [-3.777, 5.341, 3.147], [-2.518, 6.231, 3.147], [-1.259, 1.78, 3.147], [0.0, 2.67, 3.147], [-0.004, 3.566, 4.403], [-0.004, 0.002, 4.404], [-2.518, 3.565, 4.398], [-3.78, 4.451, 4.401], [1.258, 4.457, 4.408], [-1.263, 4.458, 4.407], [-1.261, 1.784, 5.668], [-2.52, 6.233, 5.666], [-1.258, 5.35, 5.663], [-3.779, 5.343, 5.656], [-2.517, 2.678, 5.66], [-0.001, 2.672, 5.664], [-1.262, 0.893, 6.93], [-1.26, 4.456, 6.921], [-2.517, 3.575, 6.918], [-3.775, 4.456, 6.92], [0.0, 0.016, 6.922], [-0.004, 3.57, 6.926], [-2.521, 2.658, 8.141], [1.262, 1.804, 8.15], [-1.261, 1.807, 8.159], [-1.264, 5.37, 8.148], [-2.521, 6.225, 8.154], [0.002, 2.654, 8.155], [-2.519, 3.252, 9.063], [0.002, 3.273, 9.067], [-1.264, 1.217, 9.084], [-3.788, 4.764, 9.072], [-1.259, 4.785, 9.077], [-2.518, 6.809, 9.085], [-0.046, 2.49, 11.74], [-2.562, 4.271, 11.746], [-2.565, 6.944, 12.005], [-0.047, 5.156, 12.012], [-3.826, 5.161, 14.138], [-1.309, 3.38, 14.139], [1.211, 4.27, 14.181], [-1.308, 6.05, 14.183], [-0.051, 2.491, 16.505], [-2.569, 4.271, 16.506], [-2.569, 6.942, 16.557], [-0.051, 5.161, 16.556], [1.206, 4.271, 18.885], [-1.312, 6.052, 18.884], [-3.83, 5.162, 18.833], [-1.312, 3.381, 18.832]]}, "structure_relaxed_in_r2scan": {"lattice_angstrom": [[2.518, 3.561, 0.0], [-5.035, 3.561, 0.0], [2.433, -1.246, 36.711]], "species": ["Sc", "Sc", "Rh", "Rh", "Rh", "Rh", "Sc", "Sc", "H", "H", "H", "H", "H", "H", "C", "C", "C", "C", "C", "C", "C", "C", "C", "C", "C", "C", "C", "C", "C", "C", "C", "C", "C", "C", "C", "C", "C", "C", "C", "C", "C", "C", "C", "C", "C", "C", "C", "C", "C", "C", "C", "C", "C", "C", "C", "C", "C", "C", "C", "C", "C", "C", "C", "C", "C", "C", "C", "C", "C", "C", "C", "C", "C", "C", "C", "C", "C", "C", "C", "C", "C", "C", "C", "C", "C", "C", "C", "C", "C", "C", "C", "C", "C", "C", "C", "C", "C", "C", "C", "C", "C", "C", "C", "C", "H", "H", "H", "H", "H", "H", "Sc", "Sc", "Rh", "Rh", "Rh", "Rh", "Sc", "Sc", "Sc", "Sc", "Rh", "Rh", "Sc", "Sc", "Rh", "Rh"], "cartesian_positions_angstrom": [[0.03, 1.967, -15.463], [-2.487, 3.747, -15.454], [0.029, 4.638, -15.472], [-2.486, 6.417, -15.472], [-1.23, 2.86, -13.314], [-3.747, 4.637, -13.31], [1.288, 3.748, -13.069], [-1.23, 5.53, -13.034], [-3.779, 4.772, -10.344], [-0.008, 3.234, -10.343], [-2.504, 3.242, -10.339], [-1.263, 4.754, -10.331], [-1.253, 1.223, -10.335], [-2.516, 6.807, -10.334], [1.26, 1.796, -9.416], [0.004, 2.65, -9.415], [-2.516, 2.652, -9.416], [-1.258, 5.361, -9.414], [-2.519, 6.211, -9.412], [-1.256, 1.802, -9.404], [-5.037, 3.562, -8.184], [-1.258, 4.446, -8.185], [-3.778, 4.446, -8.186], [-2.518, 3.563, -8.187], [-0.0, 3.561, -8.186], [1.257, 4.446, -8.181], [-2.519, 6.231, -6.921], [-1.26, 5.34, -6.923], [-0.001, 2.672, -6.921], [-3.778, 5.34, -6.925], [-1.263, 1.784, -6.922], [-2.522, 2.675, -6.923], [-0.002, 3.561, -5.663], [2.52, 3.562, -5.665], [-1.262, 4.452, -5.663], [-3.775, 4.454, -5.664], [-2.518, 3.56, -5.664], [1.258, 4.45, -5.667], [-1.256, 5.342, -4.405], [-0.001, 2.671, -4.406], [-2.516, 6.232, -4.407], [-1.258, 1.778, -4.407], [1.26, 1.782, -4.404], [-2.515, 2.671, -4.405], [-2.518, 3.561, -3.147], [-1.259, 4.451, -3.147], [-2.518, 7.121, -3.147], [-3.777, 4.451, -3.147], [0.0, 3.561, -3.147], [-1.259, 0.89, -3.147], [-1.259, 5.341, -1.888], [-2.518, 2.67, -1.888], [-3.777, 5.341, -1.888], [-2.518, 6.231, -1.888], [-1.259, 1.78, -1.888], [0.0, 2.67, -1.888], [-2.518, 3.561, -0.629], [-1.259, 4.451, -0.629], [-2.518, 7.121, -0.629], [-3.777, 4.451, -0.629], [0.0, 3.561, -0.629], [1.259, 4.451, -0.629], [-1.259, 5.341, 0.629], [-2.518, 2.67, 0.629], [-3.777, 5.341, 0.629], [-2.518, 6.231, 0.629], [-1.259, 1.78, 0.629], [0.0, 2.67, 0.629], [-2.518, 3.561, 1.888], [-1.259, 4.451, 1.888], [-2.518, 7.121, 1.888], [-3.777, 4.451, 1.888], [0.0, 3.561, 1.888], [1.259, 4.451, 1.888], [-1.259, 5.341, 3.147], [-2.518, 2.67, 3.147], [-3.777, 5.341, 3.147], [-2.518, 6.231, 3.147], [-1.259, 1.78, 3.147], [0.0, 2.67, 3.147], [-0.003, 3.558, 4.406], [-0.006, 0.0, 4.406], [-2.517, 3.562, 4.406], [-3.78, 4.449, 4.405], [1.252, 4.452, 4.407], [-1.258, 4.453, 4.406], [-1.258, 1.782, 5.665], [-2.52, 6.236, 5.666], [-1.262, 5.343, 5.664], [-3.777, 5.341, 5.662], [-2.519, 2.672, 5.663], [0.001, 2.673, 5.666], [-1.26, 0.892, 6.927], [-1.256, 4.456, 6.931], [-2.513, 3.568, 6.924], [-3.774, 4.45, 6.925], [-0.001, 0.009, 6.925], [-0.0, 3.568, 6.926], [-2.518, 2.655, 8.15], [1.259, 1.808, 8.148], [-1.262, 1.802, 8.157], [-1.259, 5.365, 8.161], [-2.516, 6.218, 8.153], [-0.004, 2.655, 8.155], [-2.523, 3.236, 9.079], [-0.004, 3.264, 9.071], [-1.27, 1.211, 9.079], [-3.781, 4.772, 9.071], [-1.244, 4.779, 9.088], [-2.515, 6.802, 9.081], [-0.05, 2.496, 11.775], [-2.569, 4.278, 11.807], [-2.569, 6.949, 12.05], [-0.051, 5.166, 12.053], [-3.83, 5.17, 14.21], [-1.31, 3.388, 14.21], [1.207, 4.279, 14.192], [-1.311, 6.06, 14.2], [-0.053, 2.5, 16.535], [-2.571, 4.28, 16.537], [-2.571, 6.951, 16.575], [-0.052, 5.17, 16.574], [1.205, 4.281, 18.912], [-1.312, 6.062, 18.91], [-3.831, 5.172, 18.872], [-1.312, 3.391, 18.872]]}}, {"contact_face": "(100)", "contact_strains_percent": [5.2, -0.8], "area_angstrom2": 53.8, "formula": "C168H24Rh21Sc20", "electron_barrier_eV": 4.45, "hole_barrier_eV": 0.85, "interface_energy_J_per_m2": 1.08, "k_mesh": [4, 4, 1], "largest_force_eV_per_angstrom": 0.287, "relaxation_settled": true, "thickest_mixed_layer_angstrom": 0.0, "contact_atoms": 41, "contact_atoms_over_3.6_angstrom_from_the_semiconductors": 35, "structure_from_the_learned_potential": {"lattice_angstrom": [[0.0, 7.121, 0.0], [-7.553, 0.0, 0.0], [3.611, -3.103, 34.518]], "species": ["Rh", "Rh", "Rh", "Rh", "Rh", "Sc", "Sc", "Sc", "Sc", "Sc", "Rh", "Rh", "Rh", "H", "H", "H", "H", "H", "H", "H", "H", "H", "H", "H", "H", "C", "C", "C", "C", "C", "C", "C", "C", "C", "C", "C", "C", "C", "C", "C", "C", "C", "C", "C", "C", "C", "C", "C", "C", "C", "C", "C", "C", "C", "C", "C", "C", "C", "C", "C", "C", "C", "C", "C", "C", "C", "C", "C", "C", "C", "C", "C", "C", "C", "C", "C", "C", "C", "C", "C", "C", "C", "C", "C", "C", "C", "C", "C", "C", "C", "C", "C", "C", "C", "C", "C", "C", "C", "C", "C", "C", "C", "C", "C", "C", "C", "C", "C", "C", "C", "C", "C", "C", "C", "C", "C", "C", "C", "C", "C", "C", "C", "C", "C", "C", "C", "C", "C", "C", "C", "C", "C", "C", "C", "C", "C", "C", "C", "C", "C", "C", "C", "C", "C", "C", "C", "C", "C", "C", "C", "C", "C", "C", "C", "C", "C", "C", "C", "C", "C", "C", "C", "C", "C", "C", "C", "C", "C", "C", "C", "C", "C", "C", "C", "C", "C", "C", "C", "C", "C", "C", "C", "C", "C", "C", "C", "C", "C", "C", "C", "C", "C", "C", "H", "H", "H", "H", "H", "H", "H", "H", "H", "H", "H", "H", "Rh", "Rh", "Rh", "Sc", "Sc", "Sc", "Sc", "Sc", "Rh", "Rh", "Rh", "Rh", "Rh", "Sc", "Sc", "Sc", "Sc", "Sc", "Rh", "Rh", "Rh", "Rh", "Rh", "Sc", "Sc", "Sc", "Sc", "Sc"], "cartesian_positions_angstrom": [[-2.047, 2.181, -14.128], [-3.572, 5.021, -14.117], [-0.518, 6.463, -14.127], [-6.553, 3.608, -14.071], [-5.086, 0.754, -14.073], [-4.242, 2.903, -12.526], [-7.408, 1.465, -12.532], [-2.815, 0.031, -12.478], [-1.276, 4.338, -12.475], [-5.822, 5.746, -12.408], [-3.541, 4.971, -11.243], [-0.543, 6.519, -11.243], [-2.046, 2.188, -11.22], [-3.787, 5.028, -9.076], [-7.554, 6.546, -9.078], [-1.248, 1.47, -9.066], [-2.519, 6.556, -9.061], [-6.294, 1.479, -9.063], [-2.515, 2.97, -9.071], [-3.768, 1.487, -9.065], [-1.261, 5.02, -9.063], [-6.294, 5.023, -9.072], [-5.031, 6.55, -9.064], [-0.009, 2.997, -9.071], [-5.013, 2.985, -9.068], [-6.292, 0.882, -8.145], [-7.552, 0.032, -8.141], [-6.291, 4.431, -8.15], [-1.262, 4.427, -8.141], [-2.517, 0.029, -8.139], [-5.03, 0.028, -8.146], [-3.775, 4.416, -8.14], [-3.773, 0.883, -8.149], [0.0, 3.58, -8.146], [-5.034, 3.574, -8.146], [-1.256, 0.875, -8.133], [-2.517, 3.572, -8.139], [-7.548, 6.224, -6.922], [-6.285, 5.343, -6.921], [-1.255, 1.79, -6.908], [-3.779, 5.345, -6.922], [-1.259, 5.348, -6.916], [-2.521, 6.226, -6.921], [-7.55, 2.672, -6.912], [-6.292, 1.791, -6.913], [-5.032, 6.231, -6.923], [-2.518, 2.668, -6.904], [-3.778, 1.787, -6.913], [-5.033, 2.672, -6.909], [-7.543, 3.566, -5.66], [-2.52, -0.01, -5.659], [-1.265, 0.887, -5.656], [-5.033, -0.004, -5.66], [-2.513, 3.572, -5.653], [-0.002, -0.002, -5.659], [-1.248, 4.453, -5.661], [-6.291, 4.458, -5.659], [-6.292, 0.89, -5.66], [-3.777, 4.451, -5.663], [-3.774, 0.89, -5.658], [-5.036, 3.567, -5.66], [0.003, 2.673, -4.408], [-5.034, 6.231, -4.403], [-7.552, 6.226, -4.402], [-2.516, 6.231, -4.401], [-1.261, 5.339, -4.404], [-3.774, 5.344, -4.409], [-3.778, 1.786, -4.403], [-1.256, 1.782, -4.401], [-2.516, 2.673, -4.405], [-6.294, 1.78, -4.404], [-5.038, 2.676, -4.407], [-6.29, 5.341, -4.401], [0.0, 0.0, -3.147], [-1.259, 4.451, -3.147], [0.0, 3.561, -3.147], [-1.259, 0.89, -3.147], [-5.036, 0.0, -3.147], [-6.294, 4.451, -3.147], [-5.036, 3.561, -3.147], [-6.294, 0.89, -3.147], [-2.518, 0.0, -3.147], [-3.777, 4.451, -3.147], [-2.518, 3.561, -3.147], [-3.777, 0.89, -3.147], [-6.294, 1.78, -1.888], [0.0, 6.231, -1.888], [-6.294, 5.341, -1.888], [0.0, 2.67, -1.888], [-3.777, 1.78, -1.888], [-5.036, 6.231, -1.888], [-3.777, 5.341, -1.888], [-5.036, 2.67, -1.888], [-1.259, 1.78, -1.888], [-2.518, 6.231, -1.888], [-1.259, 5.341, -1.888], [-2.518, 2.67, -1.888], [-5.036, 3.561, -0.629], [-6.294, 0.89, -0.629], [-5.036, 0.0, -0.629], [-6.294, 4.451, -0.629], [-2.518, 3.561, -0.629], [-3.777, 0.89, -0.629], [-2.518, 0.0, -0.629], [-3.777, 4.451, -0.629], [0.0, 3.561, -0.629], [-1.259, 0.89, -0.629], [0.0, 0.0, -0.629], [-1.259, 4.451, -0.629], [-3.777, 5.341, 0.629], [-5.036, 2.67, 0.629], [-3.777, 1.78, 0.629], [-5.036, 6.231, 0.629], [-1.259, 5.341, 0.629], [-2.518, 2.67, 0.629], [-1.259, 1.78, 0.629], [-2.518, 6.231, 0.629], [-6.294, 5.341, 0.629], [-7.553, 2.67, 0.629], [-6.294, 1.78, 0.629], [-7.553, 6.231, 0.629], [-2.518, 0.0, 1.888], [-3.777, 4.451, 1.888], [-2.518, 3.561, 1.888], [-3.777, 0.89, 1.888], [0.0, 0.0, 1.888], [-1.259, 4.451, 1.888], [0.0, 3.561, 1.888], [-1.259, 0.89, 1.888], [-5.036, 0.0, 1.888], [-6.294, 4.451, 1.888], [-5.036, 3.561, 1.888], [-6.294, 0.89, 1.888], [-1.259, 1.78, 3.147], [-2.518, 6.231, 3.147], [-1.259, 5.341, 3.147], [-2.518, 2.67, 3.147], [-6.294, 1.78, 3.147], [-7.553, 6.231, 3.147], [-6.294, 5.341, 3.147], [-7.553, 2.67, 3.147], [-3.777, 1.78, 3.147], [-5.036, 6.231, 3.147], [-3.777, 5.341, 3.147], [-5.036, 2.67, 3.147], [-5.036, 3.558, 4.404], [-2.519, 3.559, 4.408], [-7.558, 0.006, 4.407], [-3.779, 4.452, 4.407], [-2.524, 0.001, 4.406], [0.0, 3.561, 4.408], [-5.039, 0.0, 4.41], [-6.296, 0.895, 4.408], [-3.781, 0.895, 4.413], [-6.294, 4.453, 4.406], [-1.267, 0.894, 4.408], [-1.259, 4.452, 4.404], [-2.515, 2.672, 5.668], [-5.036, 2.672, 5.663], [-3.771, 5.338, 5.664], [-1.256, 1.783, 5.663], [-0.002, 6.234, 5.664], [-3.778, 1.784, 5.67], [-5.035, 6.228, 5.667], [-6.294, 1.782, 5.664], [-1.26, 5.339, 5.665], [-2.516, 6.234, 5.662], [-7.55, 2.673, 5.665], [-6.297, 5.338, 5.664], [-3.771, 0.887, 6.926], [-1.255, 0.894, 6.921], [-6.29, 0.892, 6.92], [-5.032, 0.004, 6.921], [-2.509, 0.003, 6.918], [-3.773, 4.453, 6.926], [-2.515, 3.567, 6.927], [0.001, 0.006, 6.921], [-6.292, 4.452, 6.928], [-5.031, 3.567, 6.924], [-1.256, 4.451, 6.928], [0.002, 3.565, 6.926], [-3.773, 1.805, 8.148], [-2.517, 6.213, 8.145], [-2.516, 2.648, 8.15], [-5.033, 2.643, 8.148], [-1.258, 5.377, 8.147], [-7.555, 2.65, 8.154], [-5.03, 6.215, 8.153], [-6.293, 5.367, 8.154], [-1.257, 1.802, 8.15], [-3.774, 5.364, 8.154], [-6.294, 1.803, 8.154], [-7.552, 6.215, 8.149], [-6.293, 4.78, 9.078], [-5.021, 6.818, 9.067], [-3.778, 1.206, 9.078], [-6.289, 1.22, 9.08], [-2.517, 3.242, 9.071], [-1.26, 1.217, 9.076], [-7.548, 3.244, 9.074], [-3.783, 4.777, 9.08], [-7.564, 6.812, 9.066], [-2.515, 6.803, 9.083], [-5.037, 3.248, 9.086], [-1.247, 4.77, 9.087], [-2.965, 0.494, 11.227], [-4.466, 3.282, 11.25], [-1.471, 4.829, 11.254], [-6.744, 4.06, 12.414], [-2.2, 2.655, 12.49], [-3.737, 5.468, 12.485], [-0.772, 6.907, 12.534], [-5.158, 1.22, 12.545], [-6.01, 6.193, 14.085], [-7.476, 1.929, 14.086], [-1.438, 4.786, 14.126], [-4.491, 3.339, 14.137], [-2.964, 0.502, 14.137], [-0.691, 6.916, 15.688], [-6.741, 4.062, 15.656], [-5.24, 1.21, 15.698], [-3.723, 5.487, 15.673], [-2.21, 2.641, 15.684], [-7.502, 1.926, 17.282], [-5.99, 6.197, 17.279], [-4.476, 3.35, 17.266], [-2.964, 0.502, 17.252], [-1.452, 4.774, 17.25], [-0.708, 6.908, 18.84], [-6.743, 4.062, 18.845], [-5.231, 1.216, 18.856], [-3.713, 5.493, 18.832], [-2.211, 2.64, 18.872]]}, "structure_relaxed_in_r2scan": {"lattice_angstrom": [[0.0, 7.121, 0.0], [-7.553, 0.0, 0.0], [3.611, -3.106, 34.474]], "species": ["Rh", "Rh", "Rh", "Rh", "Rh", "Sc", "Sc", "Sc", "Sc", "Sc", "Rh", "Rh", "Rh", "H", "H", "H", "H", "H", "H", "H", "H", "H", "H", "H", "H", "C", "C", "C", "C", "C", "C", "C", "C", "C", "C", "C", "C", "C", "C", "C", "C", "C", "C", "C", "C", "C", "C", "C", "C", "C", "C", "C", "C", "C", "C", "C", "C", "C", "C", "C", "C", "C", "C", "C", "C", "C", "C", "C", "C", "C", "C", "C", "C", "C", "C", "C", "C", "C", "C", "C", "C", "C", "C", "C", "C", "C", "C", "C", "C", "C", "C", "C", "C", "C", "C", "C", "C", "C", "C", "C", "C", "C", "C", "C", "C", "C", "C", "C", "C", "C", "C", "C", "C", "C", "C", "C", "C", "C", "C", "C", "C", "C", "C", "C", "C", "C", "C", "C", "C", "C", "C", "C", "C", "C", "C", "C", "C", "C", "C", "C", "C", "C", "C", "C", "C", "C", "C", "C", "C", "C", "C", "C", "C", "C", "C", "C", "C", "C", "C", "C", "C", "C", "C", "C", "C", "C", "C", "C", "C", "C", "C", "C", "C", "C", "C", "C", "C", "C", "C", "C", "C", "C", "C", "C", "C", "C", "C", "C", "C", "C", "C", "C", "C", "H", "H", "H", "H", "H", "H", "H", "H", "H", "H", "H", "H", "Rh", "Rh", "Rh", "Sc", "Sc", "Sc", "Sc", "Sc", "Rh", "Rh", "Rh", "Rh", "Rh", "Sc", "Sc", "Sc", "Sc", "Sc", "Rh", "Rh", "Rh", "Rh", "Rh", "Sc", "Sc", "Sc", "Sc", "Sc"], "cartesian_positions_angstrom": [[-2.041, 2.191, -14.114], [-3.562, 5.034, -14.104], [-0.52, 6.472, -14.115], [-6.554, 3.62, -14.057], [-5.079, 0.766, -14.057], [-4.241, 2.911, -12.5], [-7.388, 1.476, -12.508], [-2.812, 0.036, -12.465], [-1.264, 4.346, -12.462], [-5.812, 5.753, -12.388], [-3.53, 4.992, -11.244], [-0.537, 6.517, -11.252], [-2.036, 2.192, -11.23], [-3.784, 5.031, -9.093], [-7.552, 6.559, -9.099], [-1.256, 1.453, -9.093], [-2.516, 6.558, -9.084], [-6.301, 1.462, -9.08], [-2.518, 2.998, -9.089], [-3.769, 1.452, -9.088], [-1.255, 5.024, -9.085], [-6.302, 5.02, -9.086], [-5.032, 6.555, -9.085], [-0.005, 2.988, -9.09], [-5.028, 2.994, -9.078], [-6.295, 0.87, -8.161], [-7.556, 0.025, -8.153], [-6.298, 4.433, -8.163], [-1.255, 4.436, -8.159], [-2.518, 0.018, -8.155], [-5.037, 0.017, -8.158], [-3.777, 4.428, -8.153], [-3.775, 0.868, -8.159], [-0.001, 3.574, -8.164], [-5.038, 3.582, -8.156], [-1.263, 0.87, -8.155], [-2.514, 3.587, -8.153], [-7.552, 6.227, -6.93], [-6.295, 5.339, -6.93], [-1.261, 1.782, -6.931], [-3.779, 5.349, -6.929], [-1.258, 5.343, -6.927], [-2.517, 6.23, -6.925], [-7.556, 2.666, -6.932], [-6.296, 1.781, -6.93], [-5.039, 6.232, -6.926], [-2.52, 2.668, -6.93], [-3.776, 1.78, -6.929], [-5.034, 2.665, -6.928], [-7.559, 3.556, -5.666], [-2.517, 0.001, -5.665], [-1.26, 0.894, -5.666], [-5.034, 0.003, -5.664], [-2.519, 3.554, -5.663], [-0.001, 0.003, -5.668], [-1.264, 4.451, -5.666], [-6.298, 4.449, -5.665], [-6.294, 0.892, -5.669], [-3.777, 4.448, -5.666], [-3.775, 0.892, -5.664], [-5.038, 3.556, -5.667], [0.0, 2.669, -4.404], [-5.039, 6.234, -4.407], [-7.554, 6.235, -4.41], [-2.517, 6.234, -4.408], [-1.259, 5.339, -4.407], [-3.778, 5.342, -4.408], [-3.776, 1.782, -4.406], [-1.26, 1.779, -4.406], [-2.517, 2.671, -4.403], [-6.295, 1.776, -4.408], [-5.038, 2.671, -4.404], [-6.296, 5.339, -4.407], [0.0, 0.0, -3.147], [-1.259, 4.451, -3.147], [0.0, 3.561, -3.147], [-1.259, 0.89, -3.147], [-5.036, 0.0, -3.147], [-6.294, 4.451, -3.147], [-5.036, 3.561, -3.147], [-6.294, 0.89, -3.147], [-2.518, 0.0, -3.147], [-3.777, 4.451, -3.147], [-2.518, 3.561, -3.147], [-3.777, 0.89, -3.147], [-6.294, 1.78, -1.888], [0.0, 6.231, -1.888], [-6.294, 5.341, -1.888], [0.0, 2.67, -1.888], [-3.777, 1.78, -1.888], [-5.036, 6.231, -1.888], [-3.777, 5.341, -1.888], [-5.036, 2.67, -1.888], [-1.259, 1.78, -1.888], [-2.518, 6.231, -1.888], [-1.259, 5.341, -1.888], [-2.518, 2.67, -1.888], [-5.036, 3.561, -0.629], [-6.294, 0.89, -0.629], [-5.036, 0.0, -0.629], [-6.294, 4.451, -0.629], [-2.518, 3.561, -0.629], [-3.777, 0.89, -0.629], [-2.518, 0.0, -0.629], [-3.777, 4.451, -0.629], [0.0, 3.561, -0.629], [-1.259, 0.89, -0.629], [0.0, 0.0, -0.629], [-1.259, 4.451, -0.629], [-3.777, 5.341, 0.629], [-5.036, 2.67, 0.629], [-3.777, 1.78, 0.629], [-5.036, 6.231, 0.629], [-1.259, 5.341, 0.629], [-2.518, 2.67, 0.629], [-1.259, 1.78, 0.629], [-2.518, 6.231, 0.629], [-6.294, 5.341, 0.629], [-7.553, 2.67, 0.629], [-6.294, 1.78, 0.629], [-7.553, 6.231, 0.629], [-2.518, 0.0, 1.888], [-3.777, 4.451, 1.888], [-2.518, 3.561, 1.888], [-3.777, 0.89, 1.888], [0.0, 0.0, 1.888], [-1.259, 4.451, 1.888], [0.0, 3.561, 1.888], [-1.259, 0.89, 1.888], [-5.036, 0.0, 1.888], [-6.294, 4.451, 1.888], [-5.036, 3.561, 1.888], [-6.294, 0.89, 1.888], [-1.259, 1.78, 3.147], [-2.518, 6.231, 3.147], [-1.259, 5.341, 3.147], [-2.518, 2.67, 3.147], [-6.294, 1.78, 3.147], [-7.553, 6.231, 3.147], [-6.294, 5.341, 3.147], [-7.553, 2.67, 3.147], [-3.777, 1.78, 3.147], [-5.036, 6.231, 3.147], [-3.777, 5.341, 3.147], [-5.036, 2.67, 3.147], [-5.035, 3.563, 4.407], [-2.518, 3.56, 4.404], [-7.55, -0.001, 4.405], [-3.775, 4.454, 4.408], [-2.517, 0.001, 4.404], [-0.002, 3.561, 4.405], [-5.034, -0.0, 4.403], [-6.292, 0.889, 4.404], [-3.776, 0.891, 4.404], [-6.297, 4.453, 4.407], [-1.257, 0.89, 4.405], [-1.261, 4.452, 4.405], [-2.517, 2.673, 5.663], [-5.038, 2.671, 5.666], [-3.779, 5.344, 5.664], [-1.26, 1.777, 5.666], [0.0, 6.231, 5.663], [-3.775, 1.781, 5.66], [-5.034, 6.238, 5.663], [-6.295, 1.775, 5.664], [-1.26, 5.341, 5.663], [-2.518, 6.234, 5.663], [-7.552, 2.67, 5.664], [-6.291, 5.343, 5.663], [-3.778, 0.889, 6.924], [-1.258, 0.887, 6.929], [-6.296, 0.889, 6.927], [-5.037, 0.005, 6.928], [-2.518, 0.003, 6.93], [-3.776, 4.455, 6.927], [-2.518, 3.563, 6.925], [0.0, -0.001, 6.925], [-6.295, 4.451, 6.926], [-5.035, 3.566, 6.931], [-1.26, 4.448, 6.928], [0.0, 3.561, 6.929], [-3.774, 1.802, 8.146], [-2.517, 6.21, 8.157], [-2.522, 2.655, 8.152], [-5.036, 2.648, 8.153], [-1.26, 5.363, 8.153], [-7.554, 2.648, 8.153], [-5.035, 6.217, 8.16], [-6.293, 5.362, 8.157], [-1.265, 1.802, 8.153], [-3.776, 5.361, 8.161], [-6.292, 1.799, 8.157], [-7.555, 6.213, 8.161], [-6.293, 4.776, 9.081], [-5.031, 6.807, 9.083], [-3.784, 1.218, 9.083], [-6.288, 1.21, 9.077], [-2.522, 3.24, 9.078], [-1.268, 1.218, 9.08], [-7.559, 3.235, 9.078], [-3.766, 4.773, 9.087], [-7.561, 6.805, 9.08], [-2.513, 6.807, 9.087], [-5.035, 3.246, 9.092], [-1.254, 4.764, 9.094], [-2.974, 0.51, 11.232], [-4.474, 3.307, 11.254], [-1.482, 4.831, 11.246], [-6.752, 4.07, 12.391], [-2.2, 2.666, 12.468], [-3.746, 5.478, 12.464], [-0.77, 6.913, 12.503], [-5.175, 1.227, 12.51], [-6.01, 6.204, 14.06], [-7.484, 1.936, 14.061], [-1.448, 4.79, 14.108], [-4.49, 3.352, 14.118], [-2.969, 0.512, 14.117], [-0.696, 6.925, 15.661], [-6.744, 4.071, 15.635], [-5.241, 1.216, 15.669], [-3.721, 5.496, 15.652], [-2.212, 2.647, 15.663], [-7.498, 1.936, 17.252], [-5.987, 6.204, 17.249], [-4.476, 3.359, 17.239], [-2.964, 0.514, 17.229], [-1.454, 4.782, 17.227], [-0.703, 6.914, 18.817], [-6.74, 4.071, 18.815], [-5.23, 1.222, 18.826], [-3.71, 5.502, 18.809], [-2.208, 2.647, 18.844]]}}], "notes_on_the_results": {"notes": ["at hole barriers under 0.59 eV the Fermi level is inside r²SCAN's own valence band, whose holes may hold the barrier up", "the search could add or remove atoms at the chemical potentials given, as if from a reservoir, and the interface energy includes what that gained; had the two crystals been their only source, with pure elements left over, the same cells would give 1.06 J/m², or less if those elements reacted in turn"]}, "run_times": ["structure search with the learned potential PET-MAD, 2 runs (126 to 233 atoms): 856 to 1,419 s each on 16 vCPUs (AMD EPYC).", "r²SCAN relaxation in our DFT code, 2 runs (126 to 233 atoms): 209 to 219 s each on 16 vCPUs (Intel Xeon).", "r²SCAN single point in our DFT code, 2 runs (126 to 233 atoms): 216 to 1,065 s each on 16 vCPUs (Intel Xeon)."]}